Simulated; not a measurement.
{"series": "C in place of Si at the interfaces of NiSi (MnP type)", "what_changes": "the other material or the faces that meet", "about": "These values are gathered from the members' own records, and the series may have further members that aren't given here. A pair of members is compared in the methods that have both. The methods disagree on it if two put it in opposite orders, each by more than any stated margin, and it's otherwise too close to tell if one is within that margin. Signs are counted likewise. A percentage is null where the mean size is within the margin. Agreement between methods doesn't show that they're right.", "quantities": [{"quantity": "segregation energy, in eV: the guest's lowest form at the interface less its lowest in the bulk, so negative where it's bound", "methods_and_checks": [{"for": ["coincidence interface of Pnma NiSi(010) with two sheets of graphene"], "about": "r²SCAN+rVV10 relaxations, from a learned potential's search, with the other methods as single points on those structures, scaled to their own lattices. They're at 0 K, with one guest in a small periodic cell. A guest is kept to its named sort of site, in the bulk too, though it may prefer another. In our tests on 6 cases at interfaces, twice the area moved the lowest segregation energy by 0.04 eV on average (8% of the mean size, and at most 0.11 eV), and the change in the work of separation by 0.07 eV on average (8% of the mean size, and at most 0.18 eV). Harder searches on other potentials found a form over 0.05 eV lower, in the bulk or at the interface, in none of 20 random cases, and on the faces in 4 of 20. None of those tests had a compound wire or SiO2. Too few measurements could be compared to pass or fail our segregation energies at interfaces. Against the only one, a loosely measured enthalpy at Al's interface with Al₂O₃, r²SCAN bound the guest too weakly, by 57% of the measured size."}, {"for": ["coincidence interface of Pnma NiSi(010) with Ta-terminated WC-type TaN(0001)"], "about": "r²SCAN relaxations, from a learned potential's search, with the other methods as single points on those structures, scaled to their own lattices. They're at 0 K, with one guest in a small periodic cell. A guest is kept to its named sort of site, in the bulk too, though it may prefer another. In our tests on 6 cases at interfaces, twice the area moved the lowest segregation energy by 0.04 eV on average (8% of the mean size, and at most 0.11 eV), and the change in the work of separation by 0.07 eV on average (8% of the mean size, and at most 0.18 eV). Harder searches on other potentials found a form over 0.05 eV lower, in the bulk or at the interface, in none of 20 random cases, and on the faces in 4 of 20. None of those tests had a compound wire or SiO2. Too few measurements could be compared to pass or fail our segregation energies at interfaces. Against the only one, a loosely measured enthalpy at Al's interface with Al₂O₃, r²SCAN bound the guest too weakly, by 57% of the measured size."}], "members": [{"member": "coincidence interface of Pnma NiSi(010) with two sheets of graphene", "note": "A form at the interface that relaxed about 0.6 eV lower isn't counted, since in it the guest and another defect lie apart.", "r²SCAN+rVV10": -1.54, "rev-vdW-DF2": -1.46, "RPBE+D4": -1.54}, {"member": "coincidence interface of Pnma NiSi(010) with Ta-terminated WC-type TaN(0001)", "note": "The clean interface already has Si near a site of the crystal's Ni (1.1 Å from the plane). Sites here are named by their atoms in the clean cell. So a guest or vacancy in such an atom's place is really on the other sublattice, and its binding includes that antisite's removal, while the other element in its place restores the crystal's order.", "r²SCAN": -2.55, "PBEsol": -2.27, "RPBE": -2.43}]}, {"quantity": "change in the ideal work of separation, in eV for each guest, when the interface is parted into two free faces, with the guest on the face of the wire", "methods_and_checks": [{"for": ["coincidence interface of Pnma NiSi(010) with two sheets of graphene"], "about": "r²SCAN+rVV10 relaxations, from a learned potential's search, with the other methods as single points on those structures, scaled to their own lattices. They're at 0 K, with one guest in a small periodic cell. A guest is kept to its named sort of site, in the bulk too, though it may prefer another. In our tests on 6 cases at interfaces, twice the area moved the lowest segregation energy by 0.04 eV on average (8% of the mean size, and at most 0.11 eV), and the change in the work of separation by 0.07 eV on average (8% of the mean size, and at most 0.18 eV). Harder searches on other potentials found a form over 0.05 eV lower, in the bulk or at the interface, in none of 20 random cases, and on the faces in 4 of 20. None of those tests had a compound wire or SiO2. This sort missed its lab check, of the sign of a guest's effect on adhesion. With the guest in the lowest form that counted on either face, r²SCAN (in some cases r²SCAN+rVV10) had the right sign in 12 of 13 cases where it lowers a measured adhesion, and in 6 of 11 where it raises one (3 of 11 before we found values on oxides' faces unsound, and stopped counting them). With the guest kept on the wire's face those were 9 of 13 and 9 of 11. Most of the measurements are loose, and a bare face can be far more reactive than a real one."}, {"for": ["coincidence interface of Pnma NiSi(010) with Ta-terminated WC-type TaN(0001)"], "about": "r²SCAN relaxations, from a learned potential's search, with the other methods as single points on those structures, scaled to their own lattices. They're at 0 K, with one guest in a small periodic cell. A guest is kept to its named sort of site, in the bulk too, though it may prefer another. In our tests on 6 cases at interfaces, twice the area moved the lowest segregation energy by 0.04 eV on average (8% of the mean size, and at most 0.11 eV), and the change in the work of separation by 0.07 eV on average (8% of the mean size, and at most 0.18 eV). Harder searches on other potentials found a form over 0.05 eV lower, in the bulk or at the interface, in none of 20 random cases, and on the faces in 4 of 20. None of those tests had a compound wire or SiO2. This sort missed its lab check, of the sign of a guest's effect on adhesion. With the guest in the lowest form that counted on either face, r²SCAN (in some cases r²SCAN+rVV10) had the right sign in 12 of 13 cases where it lowers a measured adhesion, and in 6 of 11 where it raises one (3 of 11 before we found values on oxides' faces unsound, and stopped counting them). With the guest kept on the wire's face those were 9 of 13 and 9 of 11. Most of the measurements are loose, and a bare face can be far more reactive than a real one."}], "members": [{"member": "coincidence interface of Pnma NiSi(010) with two sheets of graphene", "note": "A form at the interface that relaxed about 0.6 eV lower isn't counted, since in it the guest and another defect lie apart.", "r²SCAN+rVV10": -0.18, "rev-vdW-DF2": -0.23, "RPBE+D4": -0.12}, {"member": "coincidence interface of Pnma NiSi(010) with Ta-terminated WC-type TaN(0001)", "note": "In r²SCAN, on the faces, the cell without the guest is magnetic, which may be an artefact. The clean NiSi parts more easily within itself, so this isn't where the joint would break, and its own atoms may also gain by staying on the other face. The clean interface already has Si near a site of the crystal's Ni (1.1 Å from the plane). Sites here are named by their atoms in the clean cell. So a guest or vacancy in such an atom's place is really on the other sublattice, and its binding includes that antisite's removal, while the other element in its place restores the crystal's order.", "r²SCAN": 0.49, "PBEsol": 0.23, "RPBE": 0.43}]}]}